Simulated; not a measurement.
{"formula": "Ag7AsS6", "space_group": "P2_13", "property": "the gap and the moments in a hybrid functional", "method": {"name": "a hybrid functional, starting from the crystal as relaxed in r²SCAN", "program": "dft", "settings": {"hybrid": "B3LYP"}, "run_in": "B3LYP", "as_run": ["The DFT code calculated the crystal as relaxed in r²SCAN, with no atom moved, in B3LYP, which has 20% exact exchange at every range, with parameters fitted to molecules."], "in_general": "Bands and any moments are made self-consistent in the hybrid from the ground state's magnetic order, with atoms held and without spin–orbit coupling. The less a crystal screens, the more exact exchange it needs. In our tests against 125 nonmagnetic solids' measured gaps, HSE06 was mostly nearer where PBE0 gave under 5 eV, which averaged 0.5 too wide. PBE0 was nearer above. Beyond 6.5 eV both fell short. The DFT code gives the levels and the moments, and our own scripts find the band edges among them."}, "notes": ["The DFT code calculated the crystal as relaxed in r²SCAN, with no atom moved, in B3LYP, which has 20% exact exchange at every range, with parameters fitted to molecules."], "structure": {"cell": {"a": 10.51}, "sites": [["Ag", "4a", 0.349, 0.349, 0.349], ["Ag", "12b", 0.0126, 0.2792, 0.0097], ["Ag", "12b", 0.0742, 0.8998, 0.7353], ["As", "4a", 0.7482, 0.7482, 0.7482], ["S", "4a", 0.217, 0.217, 0.217], ["S", "4a", 0.4819, 0.4819, 0.4819], ["S", "4a", 0.8691, 0.8691, 0.8691], ["S", "12b", 0.1294, 0.1219, 0.8631]], "relaxed_in": "r²SCAN", "starting_structure": "a measured one from the Crystallography Open Database"}, "values": {"band_gap_by_B3LYP_in_eV": 1.81}, "notes_on_the_results": {"notes": ["Band gap (B3LYP): 1.81 eV, direct, at Γ. r²SCAN's own gap is 0.83 eV, and direct."]}, "run_times": {"this_calculation": ["B3LYP single point (56 atoms, 4 k-points): 26 s on 32 vCPUs (AMD EPYC).", "B3LYP single point with band energies (56 atoms, 4 k-points, bands at 3 k-points): 1.7 min on 32 vCPUs (AMD EPYC).", "Together these used 68 vCPU-minutes."]}}